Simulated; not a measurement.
{"reaction": "Ru(MeCp)(dmpd) + H2 → Ru(dmpd)H + MeCpH", "what": "Exchange of MeCp in (2,4-dimethylpentadienyl)(methylcyclopentadienyl)ruthenium with H2, in the gas", "ligands": {"MeCp": "methylcyclopentadienyl", "dmpd": "2,4-dimethylpentadienyl"}, "about": "Each species is calculated as one uncharged molecule in vacuum, in its lowest form found, whatever its form in a real solid, liquid or vapour. Molecules are chosen to fill series, and some have never been made.", "series": ["Exchange of X in Ru(dmpd)X with H2, in the gas"], "method": {"program": "The DFT code, in Gaussian basis sets, with all electrons and scalar relativity (X2C).", "structures": "Shapes, conformers and spins were searched with the learned potential OrbMol-v2. The lowest few of each spin were then relaxed in PBE0-D3(BJ), which also gave the harmonic vibrations. That used x2c-TZVPPall on C and H, and the energies' basis on other atoms.", "energies": "Single points on those structures, each with a search for lower electronic states, in x2c-TZVPPall (quadruple zeta from K on) with added diffuse functions, and with no counterpoise correction. Open shells are unrestricted, and so is a singlet where that lowers it. Each species has the spin that is lowest in ωB97M-V, which is the main method. ωB97M(2) is a double hybrid. Its second-order term can fail badly for a partly filled d shell, above all in the first row.", "CCSD(T)": "On restricted Hartree–Fock orbitals, in x2c-TZVPPall, plus MP2's change on going to x2c-QZVPPall with added diffuse functions. Hf to Hg instead have cc-pwCVTZ-PP and cc-pwCVQZ-PP, with core potentials. The valence is correlated, with any shells just under it, and the rest is frozen. It isn't extrapolated to a complete basis.", "thermal_terms": "An ideal gas at 1 bar, of rigid rotors with PBE0-D3(BJ)'s unscaled harmonic vibrations. The entropy of modes under about 100 cm⁻¹ is damped by Grimme's formula. Only one conformer counts, so entropies and free energies of floppy molecules are rough. All the methods share these terms, and the spin–orbit shift.", "charges_and_bond_orders": "Intrinsic charges and spin populations come from the DFT code's own form of intrinsic atomic orbitals, and bond orders are Wiberg–Mayer indices in similar orbitals.", "spin_orbit_coupling": "Its shift is that of self-consistent two-component PBE0, in a triple-zeta basis with spin–orbit core potentials on heavy atoms. A light degenerate radical has its first-order lowering instead, and a free F, Cl or Br atom has its hydride's shift plus that lowering (an atom's from the DFT code's built-in PBE atom)."}, "check_against_measurements": "This reaction counts as unchecked, as the check had too few cases like it. On 30 measured exchange enthalpies (nearly all the mean, per ligand, of replacing all of a centre's halides, methyls or hydrides with HF or water), ωB97M-V is off by a mean of 5 kJ/mol (11%), and passes the marks that were set beforehand.", "check_of_the_search": "Of 139 random reactions that were searched again, with 2.5 times the effort and other random starts, 0 of 263 species and 2 of 32 saddles came out over 4 kJ/mol lower. The largest fall in a barrier was 41 kJ/mol (13%). The reaction enthalpies moved by a mean of 0.1 kJ/mol (0.04%). That leaves out 1 whose repeat hadn't ended.", "products_less_reactants": {"enthalpy_at_298_K_kJ_per_mol": {"ωB97M-V": 296.5, "PBE0-D3(BJ)": 287.1, "r²SCAN-D4": 284.3, "ωB97M(2)": 331.4, "CCSD(T)": 312.0}, "agreement": "The 5 values agree on its sign. They span 47 kJ/mol, or 16% of ωB97M-V's.", "its_parts_kJ_per_mol": {"ωB97M-V electronic energy": 290.9, "spin–orbit shift": -0.4, "PBE0-D3(BJ) zero-point energy": 10.8, "heating to 298 K": -4.8}, "PBE0-D3(BJ)_entropy_at_298_K_J_per_mol_K": 79, "ωB97M-V_Gibbs_energy_at_1_bar_kJ_per_mol": {"298 K": 273, "500 K": 257, "700 K": 242}, "D3(BJ)_dispersion's_part_of_PBE0's_value_kJ_per_mol": 23.6}, "barrier": {"path": "One step, in the reactant's spin, in which one molecule of the co-reactant binds to the centre, and passes a hydrogen to the leaving ligand's donor atom. No other mechanism was searched, and one may be faster. Oxidative addition followed by reductive elimination, a common path on a centre with d electrons to spare, wasn't searched.", "search": "It's the lowest found in 24 tries with the learned potential OrbMol-v2, refined in PBE0-D3(BJ). Only the potential's own saddle, which lies close by, was followed downhill to both sides.", "check_against_measurements": "This kind of step is unchecked, as the check had no such case. A check on 9 measured activation energies (of β-hydride elimination from alkyls of B, Al and Ga, and of the decay of SiH4, Si2H6 and GeH4) missed its marks, as only 5 gave a saddle in PBE0. With ωB97M-V added for such saddles, 9 of the same cases give one, and ωB97M-V is off by a mean of 10 kJ/mol (6.3%), and most on Si2H6, whose saddle lies under its products. Its changes between like molecules are 83% off, and too few are clear for a verdict.", "notes": ["In enthalpy the saddle lies below the separate products, so parting those takes more than this barrier."], "from_the_separate_reactants_to_the_saddle_without_tunnelling": {"enthalpy_at_298_K_kJ_per_mol": {"ωB97M-V": 197.9, "PBE0-D3(BJ)": 177.4, "r²SCAN-D4": 167.6, "ωB97M(2)": 200.4, "CCSD(T)": 190.8}, "agreement": "The 5 values agree on its sign. They span 33 kJ/mol, or 17% of ωB97M-V's.", "its_parts_kJ_per_mol": {"ωB97M-V electronic energy": 198.2, "spin–orbit shift": -0.1, "PBE0-D3(BJ) zero-point energy": 6.0, "heating to 298 K": -6.3}, "PBE0-D3(BJ)_entropy_at_298_K_J_per_mol_K": -119, "ωB97M-V_Gibbs_energy_at_1_bar_kJ_per_mol": {"298 K": 233, "500 K": 259, "700 K": 285}, "D3(BJ)_dispersion's_part_of_PBE0's_value_kJ_per_mol": -5.1}, "saddle_in_PBE0-D3(BJ)": {"imaginary_wavenumber_cm⁻¹": 922, "breaking": [{"bond": "H–H", "length_Å": 1.344, "order": 0.2}, {"bond": "Ru–C", "length_Å": 2.414, "order": 0.2}], "forming": [{"bond": "C–H", "length_Å": 1.614, "order": 0.33}, {"bond": "Ru–H", "length_Å": 1.621, "order": 0.55}], "moving_hydrogen's_intrinsic_charge_e": 0.07, "centre's_intrinsic_charge_e": 0.63, "atoms_Å": "Ru 0.000 0.000 0.000; C 0.874 1.705 -1.468; C 0.067 2.922 -1.240; C -0.721 3.603 -2.298; C -0.023 3.060 0.101; C 0.786 2.041 0.770; C 1.554 1.395 -0.233; H 1.241 1.407 -2.442; H -1.225 4.484 -1.899; H -1.493 2.940 -2.711; H -0.095 3.923 -3.136; H -0.654 3.771 0.618; H 1.072 2.101 1.810; H 2.523 0.927 -0.141; C -0.693 -0.997 1.755; C 0.706 -1.274 1.641; C 1.643 -0.853 2.734; C 1.264 -1.779 0.446; C 0.581 -1.903 -0.802; C 1.411 -2.069 -2.041; C -0.832 -1.782 -0.886; H -1.429 -1.754 1.533; H -0.966 -0.378 2.605; H 1.268 0.040 3.233; H 1.707 -1.643 3.488; H 2.651 -0.652 2.367; H 2.347 -1.847 0.412; H 2.402 -1.625 -1.938; H 1.537 -3.132 -2.266; H 0.911 -1.613 -2.896; H -1.234 -1.708 -1.892; H -1.483 -2.305 -0.201; H -1.423 0.725 -0.276; H -0.533 0.941 -1.260"}}, "rates": {"method": "Transition-state theory for this one path, with no tunnelling or recrossing, for a free precursor molecule in 100 Pa of the co-reactant. It's capped where the step or its reverse would outrun the collisions of hard spheres 5 Å across. Oxidative addition followed by reductive elimination, a common path on a centre with d electrons to spare, wasn't searched. It's the forward rate alone, in the high-pressure limit, so a small molecule at a reactor's pressure can be far slower, and a surface far faster. The rates aren't checked against measurements, and an error of 10 kJ/mol changes one 8-fold at 300 °C. The methods share their entropies, whose error can be tenfold too, and isn't in the spread.", "200 °C": {"log10_of_the_rate_per_s": {"ωB97M-V": -21.9, "PBE0-D3(BJ)": -20.9, "r²SCAN-D4": -20.5, "ωB97M(2)": -25.7, "CCSD(T)": -23.6}, "spread_across_methods_in_powers_of_ten": 5.2, "in_ωB97M-V": {"set_by": "the products' parting", "ΔH_kJ_per_mol": 293, "log10_of_the_prefactor_of_exp(−ΔH/RT)_per_s": 10.4}}, "300 °C": {"log10_of_the_rate_per_s": {"ωB97M-V": -16.3, "PBE0-D3(BJ)": -15.4, "r²SCAN-D4": -15.1, "ωB97M(2)": -19.4, "CCSD(T)": -17.7}, "spread_across_methods_in_powers_of_ten": 4.3, "in_ωB97M-V": {"set_by": "the products' parting", "ΔH_kJ_per_mol": 291, "log10_of_the_prefactor_of_exp(−ΔH/RT)_per_s": 10.2}}, "400 °C": {"log10_of_the_rate_per_s": {"ωB97M-V": -12.3, "PBE0-D3(BJ)": -11.6, "r²SCAN-D4": -11.4, "ωB97M(2)": -15.0, "CCSD(T)": -13.5}, "spread_across_methods_in_powers_of_ten": 3.7, "in_ωB97M-V": {"set_by": "the products' parting", "ΔH_kJ_per_mol": 289, "log10_of_the_prefactor_of_exp(−ΔH/RT)_per_s": 10.1}}}, "species": [{"species": "Ru(MeCp)(dmpd)", "name": "(2,4-dimethylpentadienyl)(methylcyclopentadienyl)ruthenium", "formula": "C13H18Ru", "spin": "singlet", "spins_tried": ["singlet", "triplet", "quintet"], "starts_relaxed": {"by the learned potential": 46, "by DFT, until clearly higher": 8}, "in_PBE0-D3(BJ)": {"bonds_to_the_centre": [{"ligand": "MeCp", "count": 1, "binds": "by 5 of its 5 possible donor atoms", "distances_Å": {"Ru–C": [2.165, 2.178, 2.202, 2.228, 2.233]}, "sum_of_those_bonds'_orders": 1.51, "ligand's_intrinsic_charge_e": -0.29}, {"ligand": "dmpd", "count": 1, "binds": "by 5 of its 5 possible donor atoms", "distances_Å": {"Ru–C": [2.147, 2.148, 2.153, 2.153, 2.172]}, "sum_of_those_bonds'_orders": 2.09, "ligand's_intrinsic_charge_e": -0.37}], "angles_degrees": {"MeCp–Ru–dmpd": [174]}, "centre's_charge_e": {"intrinsic": 0.66, "Bader": 0.68}, "dipole_moment_D": 1.22, "highest_filled_level_eV": -5.68, "orbital_gap_eV": 5.47, "zero_point_energy_kJ_per_mol": 718.9, "entropy_at_298_K_J_per_mol_K": 494, "strongest_harmonic_infrared_bands_[cm⁻¹,km/mol]": [[824, 33], [3039, 71], [3047, 33], [3107, 35], [3131, 86]], "atoms_Å": "Ru 0.000 0.000 0.000; C -1.051 -1.895 -0.540; C 0.285 -1.929 -1.022; C 0.705 -2.120 -2.438; C 1.154 -1.828 0.109; C 0.338 -1.732 1.277; C -1.021 -1.776 0.874; H -1.938 -1.945 -1.155; H 1.666 -1.642 -2.629; H 0.806 -3.183 -2.669; H -0.027 -1.699 -3.128; H 2.231 -1.866 0.081; H 0.696 -1.647 2.292; H -1.879 -1.722 1.526; C 0.966 1.517 1.184; C -0.441 1.739 1.180; C -1.222 1.721 2.461; C -1.164 1.834 -0.042; C -0.654 1.547 -1.339; C -1.640 1.351 -2.455; C 0.733 1.304 -1.548; H 1.380 1.228 2.146; H 1.638 2.131 0.603; H -2.249 1.382 2.312; H -1.254 2.724 2.897; H -0.744 1.066 3.190; H -2.244 1.900 0.044; H -1.278 0.597 -3.155; H -2.620 1.042 -2.088; H -1.764 2.282 -3.016; H 0.979 0.866 -2.512; H 1.489 1.987 -1.190"}}, {"species": "H2", "name": "hydrogen", "formula": "H2", "smiles": "[H][H]", "spin": "singlet"}, {"species": "Ru(dmpd)H", "name": "(2,4-dimethylpentadienyl)hydridoruthenium", "formula": "C7H12Ru", "spin": "singlet", "spins_tried": ["singlet", "triplet", "quintet"], "starts_relaxed": {"by the learned potential": 38, "by DFT, until clearly higher": 5}, "in_PBE0-D3(BJ)": {"bonds_to_the_centre": [{"ligand": "dmpd", "count": 1, "binds": "by 5 of its 5 possible donor atoms", "distances_Å": {"Ru–C": [2.043, 2.043, 2.119, 2.119, 2.232]}, "sum_of_those_bonds'_orders": 2.68, "ligand's_intrinsic_charge_e": -0.21}, {"ligand": "H", "count": 1, "distances_Å": {"Ru–H": 1.644}, "bond_order": 0.71, "relaxed_force_constant_N_per_m": 206, "ligand's_intrinsic_charge_e": -0.29}], "angles_degrees": {"H–Ru–dmpd": [137]}, "centre's_charge_e": {"intrinsic": 0.51, "Bader": 0.6}, "dipole_moment_D": 2.84, "highest_filled_level_eV": -5.65, "orbital_gap_eV": 4.05, "zero_point_energy_kJ_per_mol": 439.4, "entropy_at_298_K_J_per_mol_K": 390, "strongest_harmonic_infrared_bands_[cm⁻¹,km/mol]": [[1916, 354], [3040, 42], [3106, 53], [3131, 32], [3187, 20]], "atoms_Å": "Ru 0.000 0.000 0.000; C -0.880 0.711 -1.702; C -1.362 1.507 -0.602; C -2.830 1.529 -0.289; C -0.478 2.161 0.292; C 0.907 1.876 0.382; C 1.627 2.254 1.644; C 1.594 1.113 -0.629; H -1.631 0.071 -2.160; H -0.174 1.103 -2.425; H -3.029 1.796 0.750; H -3.339 2.252 -0.934; H -3.280 0.554 -0.490; H -0.928 2.666 1.140; H 2.322 1.465 1.940; H 2.225 3.155 1.477; H 0.943 2.444 2.472; H 2.578 0.754 -0.333; H 1.550 1.384 -1.678; H 0.502 -1.439 -0.616"}}, {"species": "MeCpH", "name": "1-methylcyclopentadiene", "formula": "C6H8", "smiles": "CC1=CC=CC1", "spin": "singlet"}], "run_times": ["search over shapes, conformers and spins, with the learned potential OrbMol-v2, 4 runs (2 to 32 atoms): 10 to 265 s each on 4 vCPUs (AMD EPYC).", "PBE0-D3(BJ) relaxations and vibrations, in the DFT code (32 atoms): 1,145 s on 16 vCPUs (AMD EPYC).", "single points in four functionals, with PBE0's charges and bond orders, in the DFT code, 2 runs (32 to 34 atoms): 287 to 432 s each on 16 vCPUs (AMD EPYC).", "PBE0-D3(BJ) relaxations and vibrations, in the DFT code, 2 runs (2 to 14 atoms): 3 to 38 s each on 4 vCPUs (AMD EPYC).", "single points in four functionals, with PBE0's charges and bond orders, in the DFT code, 2 runs (2 to 14 atoms): 10 to 54 s each on 4 vCPUs (AMD EPYC).", "PBE0-D3(BJ) relaxations and vibrations, in the DFT code (20 atoms): 572 s on 8 vCPUs (AMD EPYC).", "single points in four functionals, with PBE0's charges and bond orders, in the DFT code (20 atoms): 525 s on 8 vCPUs (AMD EPYC).", "PBE0 single points without and with spin–orbit coupling, in the DFT code, 2 runs (32 to 34 atoms): 33 to 49 s each on 16 vCPUs (AMD EPYC).", "CCSD(T) in a triple-zeta basis, and MP2 in a quadruple-zeta one, in the DFT code, 2 runs (32 to 34 atoms): 120 to 133 s each on one H200.", "PBE0 single points without and with spin–orbit coupling, in the DFT code, 2 runs (2 to 14 atoms): 3 to 6 s each on 4 vCPUs (AMD EPYC).", "CCSD(T) in a triple-zeta basis, and MP2 in a quadruple-zeta one, in the DFT code (2 atoms): 3 s on 4 vCPUs (AMD EPYC).", "PBE0 single points without and with spin–orbit coupling, in the DFT code (20 atoms): 32 s on 8 vCPUs (AMD EPYC).", "CCSD(T) in a triple-zeta basis, and MP2 in a quadruple-zeta one, in the DFT code (20 atoms): 305 s on 32 vCPUs (AMD EPYC).", "CCSD(T) in a triple-zeta basis, and MP2 in a quadruple-zeta one, in the DFT code (14 atoms): 27 s on 16 vCPUs (AMD EPYC).", "search for the saddle point, with the learned potential OrbMol-v2 (34 atoms): 982 s on 4 vCPUs (AMD EPYC).", "PBE0-D3(BJ) saddle search and vibrations, in the DFT code (34 atoms): 296 s on 16 vCPUs (AMD EPYC)."]}